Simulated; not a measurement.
{"formula": "Sr2Zn5Sn3", "space_group": "Ibam", "property": "orbital make-up of the electronic states", "method": {"name": "r²SCAN, with Löwdin's projections of the states", "program": "our DFT code", "known_error": "In our tests on 61 crystals, our DFT code and VASP agreed within 0.05 eV on a centre and 1 point on a share nine times in ten, but another choice of orbitals often changes a share by 10 to 60% of itself, and typically moves a centre by 0.1 eV, or by 0.3 for an early metal's d and 0.7 for a metal's p."}, "notes": ["Our DFT code projects the states on free atoms' orbitals, made orthogonal by Löwdin's method, and our own script averages over energy, so counts and shares are approximate.", "A shell's centre is the mean energy of the middle 80% of its filled states, over all its element's atoms, and its marks are the means around their 10% and 90% points. Its count includes its share of the bonds, so a formally empty shell has one too.", "In our tests against measurement (in arXiv:1505.05245 and arXiv:2007.11150), r²SCAN put the d states of Zn and Cd 1.6 to 3.2 eV too high.", "Energies are from the Fermi level, and states are counted down to −17 eV. A shell may have gaps between its marks, so its centre is a mean and needn't be a level. Weight in a distant band can pull a mark far out, and the centre too.", "Densities of states are of both spins, and are converged to about 5%, except beside narrow peaks and in dips. Those at the Fermi level are averaged over about 0.1 eV, so beside a steep edge they take in its tail.", "The rest of the states lies in shells that aren't named, such as most elements' outer s, or in no orbital, as between the atoms. Most metals' empty p shells aren't projected on, so their neighbours' counts and shares take in part of that weight.", "The empty d shell of Sr is projected on for the shares, and not for the counts.", "The d shell of Sr is wide enough to take in part of the neighbours' states, so its weight at the Fermi level can be too high.", "These states are calculated without spin–orbit coupling, which would split Sn 5p."], "caution": "The crystal's structure or ground state is in some doubt; see the notes after the results.", "structure": {"cell": {"a": 11.403, "b": 12.685, "c": 6.357}, "sites": [["Sr", "8j", 0.2478, 0.1234, 0], ["Zn", "4a", 0, 0, 0.25], ["Zn", "8g", 0, 0.2564, 0.25], ["Zn", "8j", 0.1319, 0.3653, 0], ["Sn", "4b", 0.5, 0, 0.25], ["Sn", "8j", 0.1347, 0.8714, 0]], "relaxed_in": "r²SCAN", "starting_structure": "a calculated one from the Alexandria database"}, "values": {"filled_shells": {"Zn 3d": {"electrons_per_atom": 10.0, "centre_eV": -7.64, "lower_mark_eV": -8.0, "upper_mark_eV": -7.2}, "Sn 5s": {"electrons_per_atom": 1.7, "centre_eV": -7.63, "lower_mark_eV": -9.7, "upper_mark_eV": -3.3}, "Sn 5p": {"electrons_per_atom": 4.0, "centre_eV": -2.67, "lower_mark_eV": -6.1, "upper_mark_eV": -0.8}}, "states_at_the_fermi_level_per_eV_per_atom": 0.27, "mean_states_per_eV_per_atom_in_ranges_from_the_fermi_level": {"−1.5 to 0 eV": 0.36, "−0.3 to 0 eV": 0.25, "0 to 0.3 eV": 0.23, "0 to 1.5 eV": 0.26}, "shares_at_the_fermi_level_percent": {"Sn 5p": 37, "Sr 4d": 22, "Sn 5s": 3, "Zn 3d": 1, "the rest": 37}, "states_at_the_fermi_level_per_eV_per_atom_of_its_element": {"Sr 4d": 0.3, "Zn 3d": 0.008, "Sn 5s": 0.03, "Sn 5p": 0.34}}, "ground_state": {"method": "r²SCAN", "program": "our DFT code", "energy_above_hull_meV_per_atom": 20, "magnetic_order": "none"}, "notes_on_the_results": {"notes": ["Within 1.5 eV of the Fermi level the density of states, per eV and atom and averaged over about 0.1 eV, is highest (0.50) at the lower end of that range. Within 1.5 eV of the Fermi level it is lowest (0.19) at +0.90 eV.", "The remaining notes are on the crystal's structure and ground state.", "Learned potentials relaxed some other structures of this formula and put them higher, and DFT didn't calculate them, so one may still be lower."]}, "run_times": {"this_property": ["Our DFT code, r²SCAN single point with density of states, 2 runs (20 atoms, 6×6×6 k-mesh, 12×12×12 k-mesh for the density of states): 1.8 to 2.0 min each on 16 vCPUs (AMD EPYC).", "Of these, the runs added for the analysis of the shells (methods run: r²SCAN) used 29 vCPU-minutes.", "Of these, the runs added for the analysis of the Fermi level (methods run: r²SCAN) used 32 vCPU-minutes.", "A calculation may also rest on runs that weren't added for it."]}}